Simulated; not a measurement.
{"formula": "SnGe2Si", "space_group": "I-42d", "property": "piezoelectric response", "method": {"name": "r²SCAN, from the Berry phases and stresses of strained cells, the Born charges and the vibrations at Γ, at 0 K", "program": "dft", "known_error": "In our tests of r²SCAN on three crystals like wurtzite, d₃₃ was 2 to 20% from the measured one, and a soft crystal's coefficients, or those whose electrons' and atoms' parts largely cancel, can be much further off."}, "notes": ["The coefficients are the independent ones of one domain, in Voigt's notation, with x along a and y in the plane of a and b. e is for a held strain, and d for a free crystal.", "The values leave out spin–orbit coupling."], "caution": "Some of these results are doubtful; see the notes after them.", "values": {"largest_longitudinal_e_C_per_m2": 0.01, "largest_longitudinal_d_pC_per_N": 0.1, "largest_shear_d_pC_per_N": 0.6, "size_of_hydrostatic_d_pC_per_N": 0.0, "largest_longitudinal_g_mV_m_per_N": 0.7, "largest_thickness_coupling_k2_percent": 0.0, "largest_shear_thickness_coupling_k2_percent": 0.0, "largest_clamped_film_e31f_C_per_m2": 0.04, "largest_harvesting_figure_GPa": 0.0, "e_C_per_m2": {"e14": 0.0, "e36": -0.04}, "d_pC_per_N": {"d14": 0.0, "d36": -0.6}, "elastic_constants_GPa": {"C11": 117, "C12": 43.9, "C13": 45.0, "C33": 115, "C44": 60.0, "C66": 59.5}}, "structure": {"cell": {"a": 5.837, "c": 11.575}, "sites": [["Sn", "4a", 0, 0, 0], ["Ge", "8d", 0.2837, 0.25, 0.125], ["Si", "4b", 0, 0, 0.5]], "relaxed_in": "r²SCAN", "starting_structure": "a calculated one from the Alexandria database"}, "ground_state": {"method": "r²SCAN", "program": "dft", "energy_above_hull_meV_per_atom": 38, "magnetic_order": "none"}, "notes_on_the_results": {"notes": ["The longitudinal e is largest in size along (x, y, z) = (0.58, 0.58, 0.58), at −0.01 C/m². Of that, −0.21 comes from the electrons with the atoms held, and +0.20 from the atoms' shifts.", "A plate's most nearly longitudinal thickness vibration has a coupling k² of under 0.1%, however the plate is cut. A shear thickness vibration's k² is under 0.1% in any cut.", "In a film that its substrate holds in the plane, the transverse coefficient e₃₁,f, which is the charge on its faces for a stretch in the plane, is up to 0.04 C/m² in size, with the film's normal along c. The harvesting figure e₃₁,f²/ε is under 0.1 GPa.", "In size, the largest longitudinal d is 0.1 pC/N, along (x, y, z) = (0.58, 0.58, 0.58). The largest voltage coefficient g of a plate with electrodes on its faces, which is d over the free crystal's permittivity, both along its normal, is 0.7 mV m/N, along (x, y, z) = (0.58, 0.58, 0.58). The largest shear coefficient of any cut is 0.6 pC/N in size, with the field along c, and the shear in the plane normal to the field. The crystal isn't polar, so an equal pressure on all sides gives no polarisation.", "No total e here reaches 0.1 C/m², and two programs' values can differ by 0.02 C/m², so e and the figures that follow from it are rough.", "The remaining notes are on the crystal's structure and ground state.", "At its size, the gap in r²SCAN is typically 20 to 40% too narrow, by our tests, and can be under half the real one."]}, "run_times": {"this_property": ["r²SCAN DFPT Γ-point phonons, permittivity and Born charges with their ground state (8 atoms, 200 k-points, 2,025-point k-mesh for the density and further k-points of its own for the field's response): 1.8 min on 16 vCPUs (AMD EPYC).", "r²SCAN single point with Berry-phase polarisation, 3 runs (8 atoms, 8×8×8 k-mesh): 61 to 73 s each on 4 vCPUs (AMD EPYC), summing to 3.4 min.", "r²SCAN single point with Berry-phase polarisation, 2 runs (8 atoms, 8×8×8 k-mesh): 55 to 57 s each on 16 vCPUs (AMD EPYC).", "Together these used 72 vCPU-minutes."]}}